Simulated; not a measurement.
{"formula": "Cr4ZnC2As", "space_group": "P-6m2", "property": "plasma frequency and Fermi velocity", "method": {"name": "r²SCAN", "program": "The DFT code and BoltzTraP2 26.3.1", "known_error": "In our tests on 28 metals, its plasma frequencies missed the measured ones by 13% in the median and were mostly too high, most of all in the magnets Fe and FeSn, at 1.7 and 2.6 times the measured."}, "notes": ["BoltzTraP2 interpolated the bands from 676 irreducible k-points. The sums over the Fermi surface are at 300 K, without spin–orbit coupling. The plasma frequency is Drude's, unscreened. All electrons are taken to have one mean free path λ, which isn't calculated. Correlations that make electrons heavier are left out.", "These are the figures of the magnetic order that is given, and can change much with that order.", "The remaining notes are on the crystal's structure and ground state.", "r²SCAN puts the magnetic metals Cr, Fe and Co too low in energy beside many of their compounds, so one that has been made can seem unstable, most of all where that element is among its competing phases.", "r²SCAN can give a metal moments that are too large, or that the real one lacks, and can choose the wrong order."], "values": {"plasma_frequency_eV": 1.98, "rms_fermi_velocity_1e5_m_per_s": 2.41, "resistivity_times_mean_free_path_1e-16_ohm_m2": 33.6, "lowest_plasma_frequency_eV": 0.37, "highest_plasma_frequency_eV": 2.41, "resistivity_times_mean_free_path_along_best_axis_1e-16_ohm_m2": 22.9, "resistivity_times_mean_free_path_along_worst_axis_1e-16_ohm_m2": 505}, "structure": {"cell": {"a": 3.048, "c": 11.968}, "sites": [["Cr", "2g", 0, 0, 0.3458], ["Cr", "2h", "1/3", "2/3", 0.1764], ["Zn", "1a", 0, 0, 0], ["C", "2i", "2/3", "1/3", 0.26], ["As", "1d", "1/3", "2/3", 0.5]], "relaxed_in": "r²SCAN", "starting_structure": "a calculated one from the Open Quantum Materials Database"}, "ground_state": {"method": "r²SCAN", "program": "dft", "energy_above_hull_meV_per_atom": 102, "magnetic_order": "antiferromagnetic"}, "notes_on_the_results": {"notes": ["The plasma frequency is 2.41 eV in the ab plane and 0.37 along c, with a root mean square of 1.98. On their own k-mesh, these sums have 0.31 states per eV and atom at the Fermi level.", "The resistivity times λ is 22.9 × 10⁻¹⁶ Ω m² in the ab plane and 505 along c, with a harmonic mean of 33.6."]}, "run_times": {"this_property": ["r²SCAN single point with band energies, 8 runs (16 atoms, 867 k-points, spin-polarised): from 27 s (bands at 54 k-points) to 88 s (bands at 320 k-points) on 16 vCPUs (AMD EPYC), summing to 8.0 min.", "BoltzTraP2, band interpolation and Boltzmann transport, 4 runs (16 atoms, 22 bands): from 6 s (54 irreducible k-points) to 12 s (676 irreducible k-points) on 4 vCPUs (Intel Xeon), summing to 31 s.", "Together these used 2.2 vCPU-hours."]}}